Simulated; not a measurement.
{"formula": "Hf3NbSe8", "space_group": "R-3m", "property": "Bader charges", "method": {"name": "r²SCAN+rVV10, with Bader's analysis of the density", "program": "our DFT code", "known_error": "In our tests on over 100 crystals, our DFT code's and VASP's mean charges of an element differed by 0.01 e in the median, and by about 0.3 e at most, in perchlorates, where our DFT code's match a calculation with all the electrons."}, "notes": ["Sites are numbered by element in the order of the structure's list, and are given only where an element's atoms differ by 0.05 e or more.", "A Bader charge is not an oxidation state: in a salt it's usually smaller, and in an alloy it also counts how the atoms share the space.", "Our own script averages the atoms' charges, and gives any maximum of the density on a bond between two like atoms of a non-metal or metalloid to those atoms.", "Electrons between the atoms, as in an electride, count as an atom's unless the density has a maximum there.", "The values leave out spin–orbit coupling."], "caution": "The crystal's structure or ground state is in some doubt; see the notes after the results.", "values": {"mean_charges_e": {"Hf": 2.05, "Nb": 1.71, "Se": -0.98}, "charges_of_unlike_sites_e": {"Se1": -1.04, "Se2": -0.96}, "mean_basin_volumes_Å3": {"Hf": 13.0, "Nb": 13.7, "Se": 31.0}}, "structure": {"cell": {"a": 7.393, "c": 19.049}, "sites": [["Hf", "9d", 0.5, 0, 0.5], ["Nb", "3b", 0, 0, 0.5], ["Se", "6c", 0, 0, 0.2498], ["Se", "18h", 0.1644, 0.8356, 0.5827]], "relaxed_in": "r²SCAN+rVV10", "starting_structure": "a calculated one from the Alexandria database"}, "ground_state": {"method": "r²SCAN+rVV10", "program": "our DFT code", "energy_above_hull_meV_per_atom": 51, "magnetic_order": "antiferromagnetic"}, "notes_on_the_results": {"notes": ["The remaining notes are on the crystal's structure and ground state.", "The crystal's relaxation began in space group C2/m with 12 atoms in the primitive cell, and ended within 0.03 Å of the higher symmetry of space group R-3m.", "DFT often gives a metal weak moments that the real one lacks, so this one's may not be real."]}, "run_times": {"this_property": ["Our DFT code, r²SCAN+rVV10 single point with Bader charges (24 atoms, 192 k-points, spin-polarised): 3.7 min on 16 vCPUs (Intel Xeon)."]}}